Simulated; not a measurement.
{"formula": "TiAl3", "space_group": "I4/mmm", "property": "pair of antisites", "of": {"defect": "Al and Ti on each other's sites", "charge": 0}, "method": {"name": "r²SCAN supercell, relaxed in a fixed cell", "program": "dft", "known_error": "It wasn't checked against measurement; in seven tests a larger cell changed it by up to 0.34 eV, and may change it by more where the two atoms aren't neighbours or leave their sites."}, "notes": ["Two nearby atoms of unlike elements, from among Al and Ti, were exchanged in a supercell of 64 atoms that repeats every 10.8 Å, and all atoms were relaxed in the fixed cell.", "An element's sites are numbered in the order in which the structure lists them."], "caution": "The crystal's structure or ground state is in some doubt; see the notes after the results.", "structure": {"cell": {"a": 3.824, "c": 8.562}, "sites": [["Ti", "2a", 0, 0, 0], ["Al", "2b", 0, 0, 0.5], ["Al", "4d", 0, 0.5, 0.25]], "relaxed_in": "r²SCAN", "starting_structure": "a calculated one from the Materials Project"}, "values": {"energy_to_exchange_two_nearby_atoms_eV": 2.07}, "ground_state": {"method": "r²SCAN", "program": "dft", "energy_above_hull_meV_per_atom": 9, "magnetic_order": "none"}, "notes_on_the_results": {"notes": ["The cheapest pair is Al1–Ti (2.70 Å), whose exchange takes 2.07 eV.", "The mean distance to the atoms that were nearest to each site goes from 2.81 to 2.84 Å with Ti on Al1's site (3 Ti and 9 Al, which end at 2.71 to 2.92 Å) and from 2.81 to 2.85 Å with Al on Ti's site (1 Ti and 11 Al, which end at 2.63 to 2.97 Å).", "A learned potential (PET-OMat) gave DFT its first guesses, and found no other low minimum by pushing the atoms around this pair, leaving aside any in which it goes back. Also relaxed: Al2–Ti (2.87 Å), 0.75 eV higher.", "The remaining notes are on the crystal's structure and ground state.", "The crystal lies 9 meV per atom above another structure of this formula, in space group I4/mmm too but with its atoms arranged differently."]}, "run_times": {"this_property": ["The learned potential PET-OMat, relaxations of a supercell with an antisite pair (64 atoms, 2 defect positions): 20 s on 16 vCPUs (AMD EPYC).", "r²SCAN relaxation in a fixed cell, 3 runs (64 atoms, 16 k-points): from 22 s (4 steps) to 27 s (5 steps) on 16 vCPUs (AMD EPYC), summing to 71 s.", "r²SCAN single point, 5 runs (64 atoms): from 31 s (16 k-points, spin-polarised) to 83 s (144 k-points) on 16 vCPUs (AMD EPYC), summing to 3.8 min.", "r²SCAN single point, 2 runs (4 atoms): 4 s (256 k-points) and 7 s (2,304 k-points) on 4 vCPUs (AMD EPYC).", "Together these used 86 vCPU-minutes.", "Its runs, timed or not, include those on the perfect crystal."]}}